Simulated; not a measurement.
{"formula": "CaBi3O6", "space_group": "R-3", "property": "relaxed structure and formation energy", "method": {"name": "r²SCAN", "program": "dft", "known_error": "On oxides and halides in our tests, it missed measured formation enthalpies by 0.07 eV per atom and volumes by 1% on average. Its competing phases and elements may have used any of our builds. Put on one zero, their energies agreed within 0.13 meV per atom in nine of ten, but about one magnetic run in fifty ended in another state."}, "notes": ["The values with spin–orbit coupling rest on a further run, with no atom moved. All the others leave it out. In our tests on four compounds of Pb, formation energies lay 0.12 eV per atom below measured enthalpies on average without the coupling, and 0.03 below with it.", "The hull is built from a list of measured and predicted phases of these elements, in the same method. Most of those were relaxed by a learned potential and then loosely by DFT, which in a few left the potential's cell as it was.", "Without spin–orbit coupling, which lowers free atoms of Tl, Pb, Bi and Po, the cohesive energy is too high.", "The states at the Fermi level are averaged over about 0.1 eV.", "A label such as Ca1 counts that element's sites, in the structure's order.", "The formation energy is relative to fcc Ca, rhombohedral Bi and O₂ molecules.", "Our list of phases has no other structure of this formula, so none was compared."], "caution": "Some of these results are doubtful; see the notes after them.", "values": {"formation_energy_eV_per_atom": -1.557, "energy_above_hull_meV_per_atom": 93, "cohesive_energy_eV_per_atom": 4.15, "band_gap_eV": 0.0, "states_at_fermi_level_per_eV_per_atom": 0.25, "unenhanced_sommerfeld_coefficient_mJ_per_K2_per_mol_of_atoms": 0.59, "density_g_per_cm3": 7.9, "volume_Å3_per_atom": 16.05, "magnetic_order": "none", "formation_energy_with_spin_orbit_eV_per_atom": -1.419, "band_gap_with_spin_orbit_eV": 0.0, "states_at_fermi_level_with_spin_orbit_per_eV_per_atom": 0.24, "dimensions_of_bonding": 3, "is_polar": false, "nearest_neighbours_Å": {"Bi–O": 2.19, "Ca–O": 2.34}, "neighbours": {"Ca1": "6 O at 2.34 Å [CaO₆ octahedron, angles 77 to 103°]", "Ca2": "6 O at 2.41 Å [CaO₆ octahedron, angles 82 to 98°]", "Bi": "6 O (5 at 2.19 to 2.49 and 1 at 2.88 Å) [1 more O at 3.38 Å]", "O1": "3 Bi (1 at 2.26, 1 at 2.28 and 1 at 2.88 Å) and 1 Ca at 2.41 Å", "O2": "3 Bi (1 at 2.19, 1 at 2.23 and 1 at 2.49 Å) and 1 Ca at 2.34 Å"}, "shortest_distances_of_other_pairs_Å": {"Bi–Bi": 3.47, "Ca–Bi": 3.52}, "lowest_mixture_of_other_formulas": [{"formula": "Bi2O3", "space_group": "P2_1/c", "share_of_atoms": 0.5, "formation_energy_eV_per_atom": -1.284, "structure_is_from": "the Materials Project"}, {"formula": "CaBiO3", "space_group": "R3", "share_of_atoms": 0.5, "formation_energy_eV_per_atom": -2.016, "structure_is_from": "OQMD"}], "energy_above_that_mixture_meV_per_atom": 93}, "structure": {"cell": {"a": 9.705, "c": 11.803}, "sites": [["Ca", "3a", 0, 0, 0], ["Ca", "3b", 0, 0, 0.5], ["Bi", "18f", 0.0282, 0.2637, 0.2153], ["O", "18f", -0.0282, 0.2011, 0.4008], ["O", "18f", 0.0395, 0.1889, 0.8619]], "relaxed_in": "r²SCAN", "before_relaxation": {"source": "a calculated one from the Alexandria database", "space_group": "R-3", "cell": {"a": 9.908, "c": 11.728}, "sites": [["Ca", "3a", 0, 0, 0], ["Ca", "3b", 0, 0, 0.5], ["Bi", "18f", 0.0356, 0.2631, 0.2096], ["O", "18f", 0.0023, 0.2125, 0.399], ["O", "18f", 0.0343, 0.188, 0.8646]]}}, "notes_on_the_results": {"notes": ["DFT reaches this structure both by itself and after a learned potential has taken the relaxation's first steps. No distortion of lower symmetry was looked for, except any that an order of spins or orbitals brings, so the crystal may be unstable against one.", "Through its 6 O, each Ca shares edges with 6 Bi, and corners with 6 Bi. Through its 6 O, Bi shares edges with 2 Ca and 4 Bi, and corners with 2 Ca and 4 Bi (Bi–O–Bi 128 to 135°).", "No lower state came from starting with parallel or opposed spins.", "Its electrons could fill whole bands, but these overlap the next by at least 0.71 eV.", "By the formula's charges, its Bi has a partly filled s shell, so in the real crystal those ions may split into two valences and open a gap. In our tests BaBiO₃, SrBiO₃ and BiO₂ were metals with one Bi site, but had gaps in lower forms with two."]}, "run_times": {"relaxation_and_ground_state": ["The learned potential PET-MAD, first guess at the structure, which DFT may not use (20 atoms): 12 s on 4 vCPUs (AMD EPYC).", "r²SCAN single point, 9 runs: from 10 s (20 atoms, 54 k-points, light settings) to 33 s (20 atoms, 250 k-points) on 4 vCPUs, summing to 2.6 min.", "r²SCAN single point (20 atoms, 54 k-points, spin-polarised, light settings): 20 s on 16 vCPUs (Intel Xeon).", "r²SCAN relaxation, 2 runs (20 atoms, 7 steps): 46 s (128 k-points) and 49 s (54 k-points) on 4 vCPUs.", "r²SCAN single point (20 atoms, 54 k-points, spin-polarised, light settings): 38 s on 16 vCPUs (AMD EPYC).", "r²SCAN single point with band energies (20 atoms, 128 k-points, bands at 136 k-points): 15 s on 16 vCPUs (AMD EPYC).", "r²SCAN single point with density of states (20 atoms, 54 k-points, 432-point k-mesh for the density of states): 29 s on 4 vCPUs (Intel Xeon Platinum 8488C).", "r²SCAN+SOC single point with density of states (20 atoms, 54 k-points, 432-point k-mesh for the density of states): 35 s on 16 vCPUs (Intel Xeon).", "Together these used 48 vCPU-minutes."]}}